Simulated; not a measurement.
{"formula": "Mn(SO2)2(AsF6)2", "space_group": "Fdd2", "property": "magnetic ordering temperature, exchange couplings and magnons", "method": {"name": "r²SCAN+U (U = 1.7 eV on Mn) fit to collinear orders' energies, with a classical Monte Carlo", "program": "The DFT code and UppASD 6.0.2", "known_error": "On oxides and fluorides with a U it was mostly too low, and came within a quarter of the measured ordering temperature for 7 of 9 in our first test but only 1 of 11 in a second, where it gave 0.1 to 2 times the measured one, and it was far too high for a ferromagnetic iodide."}, "notes": ["These values belong to the calculated collinear order, which may well not be the real one, and another order would have others.", "The couplings are from the energies of collinear orders, with the relaxed crystal held. 11 runs were made, in cells of up to 84 atoms. The k-meshes have 8 to 16 points.", "The magnons are from linear spin-wave theory without anisotropy.", "The Curie–Weiss temperature is much rougher than an ordering temperature, and can have the wrong sign where couplings compete.", "A coupling's neighbours are the number of such pairs that an atom of its first site has, on average.", "With the same couplings, quantum spins S would have mean-field and Curie–Weiss temperatures (S + 1)/S times as large as these classical ones.", "With a U the couplings and magnons may still be too strong. Classical spins order too low, which can hide that in the temperature.", "The remaining notes are on the crystal's structure and ground state.", "In our tests on five chlorides and bromides, the gap in r²SCAN with a U was up to 1.5 eV too narrow. We have tested no fluoride, whose gap may be several eV too narrow.", "r²SCAN+U can choose the wrong magnetic order, or give one to a crystal that really has none."], "structure": {"cell": {"a": 15.06, "b": 18.086, "c": 9.063}, "sites": [["Mn", "8a", 0, 0, 0.0061], ["As", "16b", 0.0893, 0.1927, 0.946], ["S", "16b", 0.0943, 0.1536, 0.4628], ["O", "16b", 0.0649, 0.1054, 0.3477], ["O", "16b", 0.0871, 0.4571, 0.6728], ["F", "16b", 0.0033, 0.2031, 0.0699], ["F", "16b", 0.0168, 0.1834, 0.802], ["F", "16b", 0.0708, 0.4278, 0.0846], ["F", "16b", 0.0838, 0.0951, 0.9812], ["F", "16b", 0.0854, 0.4486, 0.3491], ["F", "16b", 0.0964, 0.2873, 0.9234]], "relaxed_in": "r²SCAN+U (U = 1.7 eV on Mn)", "starting_structure": "a measured one from the Crystallography Open Database"}, "values": {"neel_temperature_K": 3.0, "mean_field_temperature_K": 4.7, "curie_weiss_temperature_K": -4.7, "model_keeps_the_order": true, "magnon_bandwidth_meV": 0.48, "fastest_magnon_speed_km_per_s": 0.33, "slowest_magnon_speed_km_per_s": 0.17, "mean_spins_with_what_they_induce_μB": {"Mn": 5.0}, "chief_couplings": [{"pair": "Mn–Mn", "distance_Å": 6.31, "neighbours": 4, "spins": "opposed", "J_meV": -0.3}, {"pair": "Mn–Mn", "distance_Å": 8.79, "neighbours": 4, "spins": "parallel", "J_meV": 0.0}]}, "ground_state": {"method": "r²SCAN+U", "program": "dft", "energy_above_hull_meV_per_atom": 27, "magnetic_order": "antiferromagnetic"}, "notes_on_the_results": {"notes": ["They are fitted to E = −Σ J e·e over pairs of unit vectors, so a positive J favours parallel spins. There are 4 couplings, out to 9.1 Å, which take in those of longer bonds. Of the couplings, 2 are too small to tell from none, and taken as none. The fit misses the energies by 0.00 meV per spin, where those energies span 1.2 meV per spin.", "All of one atom's couplings add up to: Mn +1.21 meV. In such a sum each counts as positive where it favours this order. In the model, parallel spins lie 1.2 meV per spin above this order, with the structure held.", "In the model this order is stable against every small turn, so no spiral, canting or other order lies lower."]}, "run_times": {"this_property": ["r²SCAN+U single point, 11 runs (spin-polarised): from 21 s (42 atoms, 16 k-points) to 72 s (84 atoms, 12 k-points) on 16 vCPUs (AMD EPYC), summing to 7.3 min.", "UppASD, classical Heisenberg Monte Carlo temperature scan with the model's ground state and spin waves (2 spins and 8 couplings per cell, supercells of some thousands of spins): 23 s on 16 vCPUs (AMD EPYC).", "Together these used 2.1 vCPU-hours."]}}